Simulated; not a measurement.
{"molecule": "Si(SiMe3)F3", "what": "The cross section and rate for the ionisation of trifluoro(trimethylsilyl)silane by electrons, with its polarisability, in the gas", "formula": "C3H9F3Si2", "ligands": {"SiMe3": "trimethylsilyl"}, "about": "Each species is calculated as one molecule in vacuum, in its lowest form found. Molecules are chosen to fill series, and some have never been made.", "series": ["The ions of SiF3X, in the gas", "The ions of Si(SiMe3)X3, in the gas"], "method": {"structure": "The lowest form found of the neutral, a singlet, from starts that the learned potential OrbMol-v2 proposed. It was relaxed in ωB97X-D3(BJ), in PySCF.", "cross_section": "The binary-encounter-Bethe (BEB) model of Kim and Rudd (Phys. Rev. A 50, 3954), a formula with no fitted constant, on the binding and kinetic energies of Hartree–Fock orbitals from PySCF 2.15.1. Those are in def2-TZVP. The level with the largest share (96%) of the orbital that ωB97X-D3(BJ)'s ion lacks is moved to ωB97M-V's vertical ionisation energy, as is any that lies above that, and the others keep Hartree–Fock's energies, which are often too deep. The rates depend strongly on those levels, so they're rougher than the peak. It's the total over all the ions that a collision gives, but leaves out excitation followed by autoionisation. Orbitals of like energies are listed together. Atoms beyond Ne have that basis uncontracted, and SBKJC core potentials, after Huo and Kim (Chem. Phys. Lett. 319, 576). Ionisation from those cores is left out.", "on_G₀W₀'s_levels": "The same sum, on ωB97X-D3(BJ)'s orbitals in that basis, with their binding energies from PySCF's G₀W₀ (density-fitted, by analytic continuation), and with no level moved. Each estimates a band of the photoelectron spectrum, without spin–orbit coupling, though beyond about 20 eV a real band often breaks up into satellites. Levels that DFT puts deeper than 40 eV only keep DFT's energies, and are marked so. A level's make-up is Löwdin's, in the free atoms' orbitals.", "dipole_and_polarisability": "ωB97M-V without its VV10 term, in PySCF, with all electrons in x2c-TZVPPall and diffuse functions. The polarisability is the electronic part alone, from the dipole in small static fields."}, "checks_against_measurements": ["On 13 measured peak cross sections of main-group molecules (etchants, CO2 and halides of Si, Ga, Ge and Sn), BEB on Hartree–Fock's levels is off by a mean of 1.54 Å² (20.6%), and it misses the limits that were set beforehand (20% in values, 50% in their differences, and 85% of those with the right sign). Its mean signed error is -9.8%, and its largest is 3.71 Å². Its differences between related molecules are 38% off, and 10 of the 11 that are clearly not zero have the right sign. On those 13, BEB on G₀W₀'s levels is off by 22.7%, and misses the limits too. On 7 more (alcohols, oxides of nitrogen and C2H2), which are too few to judge, the two are off by 12.5% and 20.6%, or 16.1% and 19.5% with a rough value for SiMe4.", "The rates, and the cross sections away from the peak, aren't checked.", "On 240 measured photoelectron bands up to 20 eV, of 50 small closed-shell molecules with no metal (matched in order), G₀W₀ is off by a mean of 0.24 eV (1.6%) and at most 1.0 eV, which passes the limit of 3% that was set beforehand. On 58 measured first bands of closed shells, many with heavy atoms, G₀W₀ is off by a mean of 0.15 eV (1.3%) and at most 0.5 eV, which passes the limit of 3% that was set beforehand. Radicals' aren't checked.", "On 16 measured polarisabilities (of hydrides, halides, three metallocenes and OsO4), ωB97M-V is off by a mean of 0.31 Å³ (3.6%), which passes the limit of 6% that was set beforehand, as do its trends. It had no case like this one, so this counts as unchecked."], "vertical_ionisation_energy_eV": {"ωB97M-V": 10.51, "PBE0-D3(BJ)": 10.29, "r²SCAN-D4": 10.06, "B2GP-PLYP-D3(BJ)": 10.5, "CCSD(T)": 10.65}, "Hartree–Fock_orbitals_[binding_eV,kinetic_eV,electrons]": [[11.5, 29.7, 2, "moved to the ionisation energy"], [12.3, 28.2, 4], [14.9, 26.8, 2], [15.2, 25.9, 4], [15.8, 24.4, 6], [17.3, 88.2, 2], [17.6, 31.7, 2], [17.7, 85.1, 4], [18.5, 81.1, 4], [19.4, 62.3, 2], [19.9, 77.3, 4], [22.1, 65.6, 2], [25.6, 33.0, 4], [26.8, 28.0, 2], [43.5, 102.6, 6], [305.3, 435.9, 6], [715.6, 1013.4, 6]], "BEB_cross_section_Å²": {"12 eV": 0.185, "15 eV": 1.01, "20 eV": 3.9, "30 eV": 9.32, "50 eV": 14.3, "70 eV": 15.7, "100 eV": 15.8, "200 eV": 13.1, "500 eV": 7.96, "1000 eV": 4.91}, "its_peak": {"eV": 84, "Å²": 15.9}, "BEB_rate_coefficient_for_Maxwellian_electrons_m³_per_s": {"kT = 2 eV": {"value": 1.7e-16, "with_the_methods'_highest_and_lowest_ionisation_energies": [1.6e-16, 2e-16]}, "kT = 3 eV": {"value": 1.7e-15, "with_the_methods'_highest_and_lowest_ionisation_energies": [1.7e-15, 1.9e-15]}, "kT = 5 eV": {"value": 1.4e-14, "with_the_methods'_highest_and_lowest_ionisation_energies": [1.4e-14, 1.5e-14]}, "kT = 10 eV": {"value": 9e-14, "with_the_methods'_highest_and_lowest_ionisation_energies": [8.9e-14, 9.2e-14]}}, "on_G₀W₀'s_levels": {"G₀W₀_levels_[binding_eV,kinetic_eV,electrons,make-up]": [[10.8, 34.7, 2, "38% Si 3p"], [11.6, 29.0, 4, "68% C 2p"], [14.1, 27.7, 2, "58% C 2p, 39% H 1s"], [14.3, 28.3, 4, "58% C 2p, 36% H 1s"], [14.9, 33.5, 4, "52% C 2p, 29% H 1s"], [15.1, 29.9, 2, "51% C 2p, 29% H 1s"], [15.1, 90.1, 2, "99% F 2p"], [15.5, 75.6, 4, "81% F 2p"], [16.1, 48.3, 2, "45% F 2p, 31% C 2p"], [16.3, 81.1, 4, "97% F 2p"], [17.3, 41.9, 2, "39% F 2p"], [17.7, 77.9, 4, "90% F 2p"], [19.8, 61.4, 2, "65% F 2p"], [22.6, 33.9, 4, "52% C 2s, 37% H 1s"], [23.5, 27.9, 2, "48% C 2s, 31% H 1s"], [37.2, 105.8, 4, "89% F 2s"], [37.9, 97.1, 2, "82% F 2s"], [279.4, 435.5, 6, "99% C 1s", "DFT's"], [673.8, 1012.8, 6, "100% F 1s", "DFT's"]], "BEB_cross_section_Å²": {"12 eV": 0.201, "15 eV": 1.26, "20 eV": 4.95, "30 eV": 11.0, "50 eV": 16.3, "70 eV": 17.8, "100 eV": 17.7, "200 eV": 14.6, "500 eV": 8.84, "1000 eV": 5.43}, "its_peak": {"eV": 82, "Å²": 17.9}, "BEB_rate_coefficient_for_Maxwellian_electrons_m³_per_s": {"kT = 2 eV": 2e-16, "kT = 3 eV": 2.1e-15, "kT = 5 eV": 1.7e-14, "kT = 10 eV": 1.1e-13}, "agreement": "Its first level, at 10.82 eV, is 3% above ωB97M-V's vertical ionisation energy. Its peak is 13% above that on Hartree–Fock's levels, and its rate at kT = 3 eV is 23% above theirs."}, "in_ωB97M-V": {"dipole_moment_D": 3.47, "mean_polarisability_Å³": 13.1}, "atoms_in_ωB97X-D3(BJ)_Å": "Si 0.000 0.000 0.000; C 1.706 -2.721 1.121; Si 1.157 -1.956 -0.496; C 2.627 -1.491 -1.556; C -0.007 -3.093 -1.419; H 2.363 -2.039 1.683; H 2.264 -3.653 0.933; H 0.843 -2.967 1.760; H 2.307 -1.010 -2.493; H 3.210 -2.390 -1.817; H 3.297 -0.795 -1.027; H -0.359 -2.630 -2.354; H -0.890 -3.342 -0.809; H 0.504 -4.035 -1.677; F -1.277 -0.254 0.921; F -0.538 0.743 -1.305; F 0.897 1.066 0.776", "run_times": ["ωB97X-D3(BJ) relaxations of a neutral species, with its vibrations, and its single points in four functionals and with spin–orbit coupling, and its ions at that structure, its Hartree–Fock orbitals and its dipole in small fields, in PySCF (17 atoms): 569 s on 8 vCPUs (Intel Xeon).", "ωB97X-D3(BJ) single points of a neutral and its cation, with the neutral's Hartree–Fock orbitals and G0W0 levels, in PySCF (17 atoms): 136 s on 8 vCPUs (AMD EPYC)."]}